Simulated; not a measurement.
{"material": "amorphous Hf₀.₉Si₀.₁O₂ on monolayer MoSe₂", "family": "amorphous insulators on monolayer channels", "design": {"channel": "MoSe2", "host": "Hf", "guest": "Si", "share": 0.1, "nitrogen": 0}, "what": "one cell of amorphous Hf₀.₉Si₀.₁O₂", "formula": "Hf30O66Si3", "method": "Quenched from the melt with the learned potential PET-MAD, which also gave the vibrations, and relaxed with its cell in r²SCAN (our DFT code). The gap with vibrations is from one snapshot, so its difference from the gap at rest is noisy. A gap is at Γ. It passes over one filled level for every 20 anions, and up to as many empty ones that are spread over fewer than ten atoms. The optical permittivity is from r²SCAN in VASP.", "check_against_measurements": {"summary": "This method failed its check, against 20 barriers for holes by photoemission on MoS₂ and WS₂ of one or more layers. A change of insulator was 1.31 eV off (root mean square), where 0.5 was allowed and predicting no change gives 1.28. The values were 1.0 eV off, and the worst, one each of TiO₂ and ZnO, 2.5 eV. Three changes of channel on silica were 0.95 eV off, against 0.57. Six conduction edges by internal photoemission were from 0.4 eV too low to 1.4 eV too high. These figures are from before hydrogen was tethered to the anions in the melt. The channel's gap, which the barrier for electrons subtracts, is unchecked, as are the density, the permittivity and the bonds.", "properties": {}}, "caveats": ["By our own rule, a cell is partly crystallised if its cations' strongest Bragg peak is over half a perfect crystal's. Glassy ones have 0.15 to 0.4 of it, and some lie between.", "The hybrid's gaps of these glasses can miss those of real films by about 2 eV either way. Silica's is 9.9 eV against a measured 8.9 (Afanas'ev and Stesmans, 2000)."], "quench_ps": 13.8, "partly_crystallised": false, "density_g_cm3": 7.673, "optical_permittivity_zz": 3.608, "gap_ev": {"r2scan": 4.45, "hse06": 5.526, "dielectric_dependent_pbe0": 6.54, "dielectric_dependent_pbe0_with_vibrations": 6.087}, "cations": {"Hf": {"anions_around": 6.067, "median_bond_angstrom": 2.095}, "Si": {"anions_around": 4.0, "median_bond_angstrom": 1.628}}, "largest_force_left_ev_angstrom": 0.049, "structure_from_learned_potential": {"lattice_angstrom": [[11.205, 0.0, 0.0], [0.0, 11.205, 0.0], [0.0, 0.0, 11.205]], "sites_fractional": [["Hf", 0.7142, 0.4868, 0.6663], ["O", 0.878, 0.4241, 0.6339], ["O", 0.3253, 0.5495, 0.8954], ["O", 0.3095, 0.0105, 0.8454], ["Hf", 0.3035, 0.8866, 0.4373], ["Hf", 0.7257, 0.6295, 0.914], ["Hf", 0.3808, 0.2236, 0.4041], ["Hf", 0.3809, 0.548, 0.5777], ["O", 0.9073, 0.6209, 0.8824], ["O", 0.6729, 0.9304, 0.1331], ["O", 0.6837, 0.6591, 0.7283], ["Hf", 0.1152, 0.6549, 0.3927], ["O", 0.3885, 0.3676, 0.5392], ["O", 0.1378, 0.8442, 0.363], ["O", 0.1667, 0.4251, 0.0922], ["Hf", 0.9905, 0.9595, 0.3697], ["Hf", 0.346, 0.0237, 0.681], ["O", 0.765, 0.0924, 0.5789], ["Hf", 0.736, 0.3107, 0.9708], ["O", 0.7783, 0.6394, 0.0875], ["O", 0.8893, 0.5985, 0.3173], ["O", 0.6769, 0.827, 0.5123], ["O", 0.173, 0.5867, 0.2388], ["O", 0.474, 0.0849, 0.0614], ["O", 0.2227, 0.5264, 0.6814], ["Hf", 0.5676, 0.7673, 0.6442], ["O", 0.9265, 0.881, 0.522], ["O", 0.7361, 0.8099, 0.9362], ["Hf", 0.823, 0.7287, 0.4432], ["Hf", 0.0304, 0.9232, 0.6585], ["Hf", 0.2451, 0.6692, 0.7932], ["O", 0.7151, 0.4539, 0.8532], ["O", 0.5103, 0.6467, 0.5035], ["O", 0.2456, 0.2019, 0.9981], ["Hf", 0.4863, 0.4572, 0.8949], ["Hf", 0.9044, 0.4595, 0.4536], ["O", 0.8387, 0.2414, 0.8243], ["Hf", 0.1948, 0.352, 0.7283], ["O", 0.3589, 0.3175, 0.7944], ["O", 0.5594, 0.2835, 0.9067], ["Hf", 0.8777, 0.2413, 0.2229], ["O", 0.1684, 0.6857, 0.9676], ["O", 0.8798, 0.8351, 0.3037], ["O", 0.7512, 0.5643, 0.5036], ["O", 0.4147, 0.5954, 0.1895], ["Si", 0.9054, 0.115, 0.8567], ["Hf", 0.503, 0.2799, 0.6681], ["O", 0.7262, 0.1906, 0.1217], ["O", 0.0823, 0.4699, 0.4176], ["O", 0.5008, 0.1614, 0.5275], ["O", 0.0648, 0.2786, 0.6188], ["O", 0.2709, 0.6597, 0.4763], ["Hf", 0.4915, 0.4007, 0.1983], ["O", 0.109, 0.7884, 0.7642], ["O", 0.682, 0.7102, 0.2857], ["Hf", 0.6239, 0.0136, 0.5198], ["Hf", 0.0876, 0.2727, 0.0157], ["O", 0.8972, 0.8599, 0.7797], ["O", 0.6533, 0.4232, 0.0994], ["O", 0.651, 0.9024, 0.7363], ["O", 0.4196, 0.8242, 0.3253], ["O", 0.4566, 0.913, 0.5779], ["O", 0.1904, 0.2504, 0.4123], ["O", 0.0014, 0.1217, 0.96], ["O", 0.0623, 0.0659, 0.5068], ["O", 0.3222, 0.0529, 0.3977], ["Hf", 0.1611, 0.3933, 0.276], ["O", 0.5839, 0.4996, 0.3149], ["Hf", 0.8616, 0.2343, 0.6218], ["Hf", 0.5098, 0.676, 0.3209], ["O", 0.3356, 0.3783, 0.2974], ["Hf", 0.7407, 0.5355, 0.228], ["O", 0.9118, 0.0754, 0.2721], ["Hf", 0.2725, 0.5639, 0.0749], ["O", 0.0577, 0.2633, 0.2071], ["O", 0.5159, 0.4734, 0.7015], ["O", 0.6775, 0.3107, 0.6355], ["Hf", 0.6002, 0.0796, 0.1825], ["O", 0.7899, 0.0316, 0.8859], ["O", 0.3969, 0.6985, 0.7041], ["Hf", 0.7962, 0.814, 0.14], ["O", 0.9031, 0.2732, 0.4538], ["O", 0.8143, 0.3895, 0.2994], ["O", 0.6258, 0.0338, 0.3535], ["O", 0.0943, 0.3612, 0.8605], ["O", 0.9773, 0.6559, 0.5105], ["O", 0.8957, 0.3269, 0.0573], ["O", 0.5529, 0.6085, 0.9458], ["Hf", 0.0021, 0.7556, 0.9156], ["O", 0.504, 0.2327, 0.27], ["O", 0.2526, 0.171, 0.6224], ["Hf", 0.3971, 0.155, 0.9248], ["O", 0.4832, 0.122, 0.7512], ["O", 0.3997, 0.413, 0.0483], ["Si", 0.136, 0.188, 0.53], ["O", 0.2131, 0.9175, 0.6048], ["O", 0.9683, 0.082, 0.7269], ["Si", 0.7627, 0.9019, 0.8285], ["O", 0.9492, 0.8423, 0.0573]]}, "structure_after_r2scan": {"lattice_angstrom": [[10.948, 0.024, -0.081], [0.024, 11.472, 0.097], [-0.081, 0.097, 11.194]], "sites_fractional": [["Hf", 0.7139, 0.4881, 0.6675], ["O", 0.8798, 0.4228, 0.6368], ["O", 0.3204, 0.5413, 0.8889], ["O", 0.3106, 0.0138, 0.8486], ["Hf", 0.3049, 0.8963, 0.4359], ["Hf", 0.7237, 0.631, 0.9131], ["Hf", 0.382, 0.2225, 0.4002], ["Hf", 0.3782, 0.5408, 0.5722], ["O", 0.9085, 0.6242, 0.8793], ["O", 0.6866, 0.942, 0.1318], ["O", 0.6821, 0.6577, 0.7267], ["Hf", 0.111, 0.6554, 0.3814], ["O", 0.3902, 0.3644, 0.5343], ["O", 0.139, 0.8439, 0.3629], ["O", 0.1644, 0.4222, 0.09], ["Hf", 0.9898, 0.9593, 0.3713], ["Hf", 0.3485, 0.0252, 0.685], ["O", 0.7638, 0.0939, 0.5824], ["Hf", 0.7402, 0.3141, 0.9746], ["O", 0.7791, 0.642, 0.0863], ["O", 0.8965, 0.6101, 0.3196], ["O", 0.6751, 0.8253, 0.5111], ["O", 0.1654, 0.583, 0.2296], ["O", 0.4749, 0.0804, 0.0668], ["O", 0.2184, 0.5181, 0.6747], ["Hf", 0.563, 0.7636, 0.64], ["O", 0.9254, 0.8819, 0.5236], ["O", 0.7285, 0.8088, 0.9347], ["Hf", 0.8254, 0.7313, 0.446], ["Hf", 0.0295, 0.9265, 0.6612], ["Hf", 0.2384, 0.6584, 0.7847], ["O", 0.7152, 0.4559, 0.8557], ["O", 0.514, 0.6409, 0.5065], ["O", 0.2507, 0.2042, 0.0002], ["Hf", 0.486, 0.4538, 0.8937], ["Hf", 0.9078, 0.4634, 0.4574], ["O", 0.8332, 0.237, 0.827], ["Hf", 0.1914, 0.3481, 0.7265], ["O", 0.3596, 0.3156, 0.7928], ["O", 0.559, 0.2831, 0.9176], ["Hf", 0.8818, 0.2454, 0.2322], ["O", 0.1696, 0.6812, 0.9614], ["O", 0.8781, 0.8388, 0.3049], ["O", 0.7553, 0.567, 0.505], ["O", 0.4123, 0.5967, 0.1895], ["Si", 0.9021, 0.1126, 0.8604], ["Hf", 0.5018, 0.278, 0.6655], ["O", 0.7288, 0.198, 0.1287], ["O", 0.0854, 0.4726, 0.4171], ["O", 0.4988, 0.1573, 0.5292], ["O", 0.059, 0.2751, 0.6164], ["O", 0.2746, 0.6417, 0.4596], ["Hf", 0.4958, 0.4024, 0.2006], ["O", 0.1108, 0.7898, 0.7613], ["O", 0.6792, 0.7111, 0.2824], ["Hf", 0.6242, 0.0091, 0.5238], ["Hf", 0.0883, 0.2711, 0.0175], ["O", 0.8949, 0.8616, 0.7808], ["O", 0.6581, 0.4272, 0.1029], ["O", 0.6465, 0.9005, 0.7311], ["O", 0.422, 0.823, 0.3329], ["O", 0.4545, 0.9139, 0.5777], ["O", 0.1891, 0.2514, 0.4151], ["O", 0.9965, 0.1231, 0.9683], ["O", 0.0576, 0.0683, 0.5083], ["O", 0.321, 0.0564, 0.3879], ["Hf", 0.1586, 0.3956, 0.2741], ["O", 0.5877, 0.501, 0.3171], ["Hf", 0.8571, 0.2359, 0.6224], ["Hf", 0.5053, 0.6736, 0.3228], ["O", 0.3356, 0.3777, 0.2959], ["Hf", 0.7444, 0.5416, 0.2275], ["O", 0.9091, 0.081, 0.2822], ["Hf", 0.2704, 0.5601, 0.0705], ["O", 0.0638, 0.2589, 0.2096], ["O", 0.5154, 0.4686, 0.7003], ["O", 0.6779, 0.3143, 0.6343], ["Hf", 0.6062, 0.0818, 0.1859], ["O", 0.7855, 0.0279, 0.885], ["O", 0.3902, 0.6931, 0.6968], ["Hf", 0.7963, 0.8136, 0.1397], ["O", 0.89, 0.2782, 0.4518], ["O", 0.8383, 0.4055, 0.2914], ["O", 0.6218, 0.0308, 0.3569], ["O", 0.0909, 0.3547, 0.8581], ["O", 0.9844, 0.6594, 0.5133], ["O", 0.9008, 0.3292, 0.0606], ["O", 0.5486, 0.6043, 0.9431], ["Hf", 0.0031, 0.7567, 0.9137], ["O", 0.5092, 0.236, 0.2696], ["O", 0.2514, 0.1698, 0.6261], ["Hf", 0.4015, 0.1532, 0.9275], ["O", 0.4873, 0.1245, 0.7538], ["O", 0.4007, 0.4179, 0.0506], ["Si", 0.1336, 0.1867, 0.5307], ["O", 0.2141, 0.9234, 0.6037], ["O", 0.9703, 0.0807, 0.7339], ["Si", 0.7578, 0.9019, 0.8285], ["O", 0.9528, 0.8354, 0.0588]]}, "run_times": ["r²SCAN and HSE06 on the channel in our DFT code, 2 runs (3 to 12 atoms): 10 to 58 s each on 16 vCPUs (AMD EPYC).", "melt, quench and vibrations of the glass with PET-MAD, 6 runs (99 atoms): 1,576 to 2,757 s each on 4 vCPUs (AMD EPYC).", "r²SCAN relaxation of the glass in our DFT code, 6 runs (99 atoms): 158 to 299 s each on 16 vCPUs (AMD EPYC, Intel Xeon).", "levels of the glass in our DFT code, once with HSE06 and twice with dielectric-dependent PBE0, 6 runs (99 atoms): 419 to 753 s each on 16 vCPUs (AMD EPYC, Intel Xeon).", "melt and quench of the film with PET-MAD, 16 runs (132 atoms): 830 to 1,833 s each on 4 vCPUs (AMD EPYC, Intel Xeon).", "relaxation of the sheet on the film with PET-MAD and D3, 16 runs (168 atoms): 547 to 897 s each on 4 vCPUs (AMD EPYC).", "r²SCAN+rVV10 relaxation of the stack in our DFT code, 16 runs (168 atoms): 97 to 411 s each on 16 vCPUs (AMD EPYC, Intel Xeon)."]}